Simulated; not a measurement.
{"formula": "Mo", "space_group": "Im-3m", "property": "dilute substitutional solute", "of": {"solute": "Se"}, "method": {"name": "r²SCAN supercell, relaxed in a fixed cell and corrected for its strain", "program": "dft", "known_error": "In pure non-magnetic metals, plain r²SCAN missed 22 measured heats of solution by 0.13 eV on average and up to 0.5, 32 changes of volume by 0.6 Å³ and up to 3.8, with transition metals' the worst, and 18 bindings with a vacancy by 0.07 eV and up to 0.2, and all three heats at saturation were 0.3 to 0.7 eV too high."}, "notes": ["One atom of Se took the place of one of Mo in a supercell of 54 atoms that repeats every 9.5 Å, and the atoms were relaxed in the fixed cell.", "No site between the atoms was calculated. Each relaxation kept its starting symmetry, so a lower form with less would have been missed. Zero-point motion and the entropy of vibrations are left out."], "values": {"replaces": "Mo", "heat_of_solution_from_its_element_eV": 1.27, "heat_of_solution_at_saturation_eV": 2.39, "change_of_volume_Å3_per_solute_atom": -1.0, "strongest_binding_with_a_neighbouring_vacancy_eV": 0.71}, "structure": {"cell": {"a": 3.151}, "sites": [["Mo", "2a", 0, 0, 0]], "relaxed_in": "r²SCAN", "starting_structure": "a measured one from the Crystallography Open Database"}, "ground_state": {"method": "r²SCAN", "program": "dft", "energy_above_hull_meV_per_atom": 0, "magnetic_order": "none"}, "notes_on_the_results": {"notes": ["Its heat of solution is 1.27 eV, counted from trigonal Se (space group P3_121). At saturation the heat is 2.39 eV, with a chemical potential, counted from the element at 0 K, of −1.12 eV for Se, in equilibrium with solid MoSe₂ from the Materials Project. The higher that is, the less dissolves.", "Relaxing moves the nearest atoms: 14 Mo by 0.02 Å outwards on average. By the cell's stress and the host's bulk modulus, each atom of Se would shrink the crystal by 1.0 Å³, or 6% of a mean atom's volume. No moment was put on the solute.", "Its binding energy with a vacancy of Mo at 2.73 Å is 0.71 eV, so they attract. There the Se moves 0.56 Å towards the empty site, which is 21% of the way. With other neighbours it is 0.31 eV for Mo at 3.15 Å. Each is counted from the solute and the vacancy in cells of their own, with every cell corrected for its strain."]}, "run_times": {"this_property": ["Choice of a supercell: 3 s on 16 vCPUs (Intel Xeon).", "r²SCAN single point, 3 runs (1 atom, 24×24×24 k-mesh): 4 to 5 s each on 4 vCPUs (AMD EPYC), summing to 14 s.", "r²SCAN single point, 8 runs: from 22 s (53 atoms, 3×3×3 k-mesh, spin-polarised) to 2.3 min (53 atoms, 256 k-points) on 16 vCPUs (AMD EPYC), summing to 8.8 min.", "r²SCAN relaxation in a fixed cell, 8 runs (3×3×3 k-mesh): from 13 s (53 atoms, 5 steps) to 61 s (53 atoms, 7 steps) on 16 vCPUs (AMD EPYC), summing to 4.0 min.", "Together these used 3.5 vCPU-hours.", "Its runs, timed or not, include those on the perfect crystal, but not any shared ones behind its elements' energies and its competing phases."]}}